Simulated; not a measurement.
{"formula": "Sr2IrPtGa4", "space_group": "Amm2", "property": "relaxed structure and formation energy", "method": {"name": "r²SCAN", "program": "dft", "known_error": "On alloys and other crystals with few anions or none in our tests, it missed measured formation enthalpies by 0.05 eV per atom and volumes by 1.5% on average. Its competing phases and elements may have used any of our builds. Put on one zero, their energies agreed within 0.13 meV per atom in nine of ten, but about one magnetic run in fifty ended in another state."}, "notes": ["A learned potential took the relaxation's first steps, and DFT finished it. No distortion of lower symmetry was looked for, except any that an order of spins or orbitals brings, so the crystal may be unstable against one.", "The values with spin–orbit coupling rest on a further run, with no atom moved. All the others leave it out.", "The hull is built from a list of measured and predicted phases of these elements, in the same method. Most of those were relaxed by a learned potential and then loosely by DFT, which in a few left the potential's cell as it was.", "In our tests the cohesive energies of 22 transition metals missed by 0.4 eV per atom on average, and a compound carries its elements' errors in proportion.", "The states at the Fermi level are averaged over about 0.1 eV.", "A label such as Sr1 counts that element's sites, in the structure's order.", "The formation energy is relative to fcc Sr (ferromagnetic in r²SCAN, unlike the real metal; the moments lower that metal by about 8 meV per Sr atom), fcc Ir, fcc Pt and α-Ga.", "Our list of phases has no other structure of this formula, so none was compared."], "values": {"formation_energy_eV_per_atom": -0.717, "energy_above_hull_meV_per_atom": 24, "cohesive_energy_eV_per_atom": 4.19, "band_gap_eV": 0.0, "states_at_fermi_level_per_eV_per_atom": 0.43, "unenhanced_sommerfeld_coefficient_mJ_per_K2_per_mol_of_atoms": 1.02, "density_g_per_cm3": 8.09, "volume_Å3_per_atom": 21.59, "magnetic_order": "none", "formation_energy_with_spin_orbit_eV_per_atom": -0.708, "band_gap_with_spin_orbit_eV": 0.0, "states_at_fermi_level_with_spin_orbit_per_eV_per_atom": 0.43, "dimensions_of_bonding": 3, "is_polar": true, "nearest_neighbours_Å": {"Ir–Ga": 2.55, "Pt–Ga": 2.59, "Sr–Ir": 3.06, "Sr–Pt": 3.07}, "neighbours": {"Sr1": "3 Ir (1 at 3.06 and 2 at 3.31 Å), 10 Ga (4 at 3.33, 2 at 3.38 and 4 at 3.57 Å) and 2 Sr at 3.88 Å", "Sr2": "3 Pt (1 at 3.07 and 2 at 3.29 Å), 10 Ga (4 at 3.37, 2 at 3.40 and 4 at 3.60 Å) and 2 Sr at 3.88 Å", "Ir": "6 Ga (2 at 2.55 and 4 at 2.56 Å) and 3 Sr (1 at 3.06 and 2 at 3.31 Å)", "Pt": "6 Ga (4 at 2.59 and 2 at 2.60 Å) and 3 Sr (1 at 3.07 and 2 at 3.29 Å)", "Ga1": "2 Ir at 2.56 Å, 1 Pt at 2.60 Å, 3 Ga (1 at 2.78 and 2 at 2.85 Å) and 5 Sr (2 at 3.37, 1 at 3.38 and 2 at 3.57 Å)", "Ga2": "1 Ir at 2.55 Å, 2 Pt at 2.59 Å, 3 Ga (2 at 2.85 and 1 at 2.90 Å) and 5 Sr (2 at 3.33, 1 at 3.40 and 2 at 3.60 Å)"}, "lowest_mixture_of_other_formulas": [{"formula": "SrPtGa2", "space_group": "Cmcm", "share_of_atoms": 0.5, "formation_energy_eV_per_atom": -0.835, "structure_is_by_analogy": true}, {"formula": "SrIr2Ga2", "space_group": "Fddd", "share_of_atoms": 0.312, "formation_energy_eV_per_atom": -0.674, "structure_is_by_analogy": true}, {"formula": "SrGa2", "space_group": "P6/mmm", "share_of_atoms": 0.188, "formation_energy_eV_per_atom": -0.602, "structure_is_from": "the Materials Project"}], "energy_above_that_mixture_meV_per_atom": 24}, "structure": {"cell": {"a": 7.366, "b": 4.167, "c": 11.251}, "sites": [["Sr", "2a", 0, 0, 0], ["Sr", "2b", 0.5, 0, 0.1088], ["Ir", "2a", 0, 0, 0.2718], ["Pt", "2b", 0.5, 0, 0.8355], ["Ga", "4c", 0.189, 0, 0.7264], ["Ga", "4c", 0.3032, 0, 0.3819]], "relaxed_in": "r²SCAN", "before_relaxation": {"source": "a calculated one from the Open Quantum Materials Database", "space_group": "Amm2", "cell": {"a": 7.504, "b": 4.174, "c": 11.261}, "sites": [["Sr", "2a", 0, 0, 0], ["Sr", "2b", 0.5, 0, 0.1076], ["Ir", "2a", 0, 0, 0.2734], ["Pt", "2b", 0.5, 0, 0.833], ["Ga", "4c", 0.1897, 0, 0.7247], ["Ga", "4c", 0.3016, 0, 0.3833]]}}, "notes_on_the_results": {"notes": ["No moments survive from a start with parallel spins."]}, "run_times": {"relaxation_and_ground_state": ["The learned potential PET-MAD, first guess at the structure, which DFT may not use (8 atoms): 14 s on 4 vCPUs (AMD EPYC).", "r²SCAN single point, 4 runs (8 atoms): from 14 s (240 k-points, light settings) to 27 s (240 k-points, spin-polarised, light settings) on 4 vCPUs (AMD EPYC), summing to 78 s.", "r²SCAN relaxation, 2 runs (8 atoms): 15 s (240 k-points, 6 steps) and 18 s (540 k-points, 5 steps) on 16 vCPUs (AMD EPYC).", "r²SCAN single point with band energies (8 atoms, 300 k-points, bands at 244 k-points): 22 s on 16 vCPUs (AMD EPYC).", "r²SCAN single point with density of states (8 atoms, 108 k-points, 864-point k-mesh for the density of states): 24 s on 4 vCPUs (AMD EPYC).", "r²SCAN+SOC single point with density of states (8 atoms, 108 k-points, 864-point k-mesh for the density of states): 43 s on 16 vCPUs (AMD EPYC).", "Together these used 34 vCPU-minutes."]}}